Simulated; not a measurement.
{"formula": "Zr4Sn2CN", "space_group": "P-3m1", "property": "orbital make-up of the electronic states", "method": {"name": "r²SCAN, with Löwdin's projections of the states", "program": "our DFT code", "known_error": "In our tests on 61 crystals, our DFT code and VASP agreed within 0.05 eV on a centre and 1 point on a share nine times in ten, but another choice of orbitals often changes a share by 10 to 60% of itself, and typically moves a centre by 0.1 eV, or by 0.3 for an early metal's d and 0.7 for a metal's p."}, "notes": ["Our DFT code projects the states on free atoms' orbitals, made orthogonal by Löwdin's method, and our own script averages over energy, so counts and shares are approximate.", "A shell's centre is the mean energy of the middle 80% of its filled states, over all its element's atoms, and its marks are the means around their 10% and 90% points. Its count includes its share of the bonds, so a formally empty shell has one too.", "What a shell has below the lowest energy that is counted, as in the 2s bands of N, O and F, is left out, so its count can be short.", "Energies are from the Fermi level, and states are counted down to −12 eV, or −17 for Sn 5s. A shell may have gaps between its marks, so its centre is a mean and needn't be a level. Weight in a distant band can pull a mark far out, and the centre too.", "Densities of states are of both spins, and are converged to about 5%, except beside narrow peaks and in dips. Those at the Fermi level are averaged over about 0.1 eV, so beside a steep edge they take in its tail.", "The rest of the states lies in shells that aren't named, such as most elements' outer s, or in no orbital, as between the atoms. Most metals' empty p shells aren't projected on, so their neighbours' counts and shares take in part of that weight.", "These states are calculated without spin–orbit coupling, which would split Sn 5p."], "structure": {"cell": {"a": 3.341, "c": 14.631}, "sites": [["Zr", "2d", "1/3", "2/3", 0.086], ["Zr", "2d", "1/3", "2/3", 0.4151], ["Sn", "2d", "1/3", "2/3", 0.7487], ["C", "1a", 0, 0, 0], ["N", "1b", 0, 0, 0.5]], "relaxed_in": "r²SCAN", "starting_structure": "a calculated one from the Open Quantum Materials Database"}, "values": {"filled_shells": {"Zr 4d": {"electrons_per_atom": 2.9, "centre_eV": -2.92, "lower_mark_eV": -6.9, "upper_mark_eV": -0.6}, "Sn 5s": {"electrons_per_atom": 1.4, "centre_eV": -7.8, "lower_mark_eV": -10.1, "upper_mark_eV": -3.9}, "Sn 5p": {"electrons_per_atom": 2.8, "centre_eV": -3.21, "lower_mark_eV": -7.1, "upper_mark_eV": -1.4}, "C 2p": {"electrons_per_atom": 3.2, "centre_eV": -3.49, "lower_mark_eV": -4.7, "upper_mark_eV": -2.6}, "N 2p": {"electrons_per_atom": 4.0, "centre_eV": -5.49, "lower_mark_eV": -6.3, "upper_mark_eV": -4.4}}, "states_at_the_fermi_level_per_eV_per_atom": 0.35, "mean_states_per_eV_per_atom_in_ranges_from_the_fermi_level": {"−1.5 to 0 eV": 0.32, "−0.3 to 0 eV": 0.34, "0 to 0.3 eV": 0.45, "0 to 1.5 eV": 0.54}, "shares_at_the_fermi_level_percent": {"Zr 4d": 72, "Sn 5p": 16, "N 2p": 3, "C 2p": 2, "Sn 5s": 2, "the rest": 5}, "states_at_the_fermi_level_per_eV_per_atom_of_its_element": {"Zr 4d": 0.51, "Sn 5s": 0.027, "Sn 5p": 0.23, "C 2p": 0.055, "N 2p": 0.078}}, "ground_state": {"method": "r²SCAN", "program": "our DFT code", "energy_above_hull_meV_per_atom": 28, "magnetic_order": "none"}, "notes_on_the_results": {"notes": ["Within 1.5 eV of the Fermi level the density of states, per eV and atom and averaged over about 0.1 eV, is highest (0.72) at the upper end of that range. Within 1.5 eV of the Fermi level it is lowest (0.25) at −1.15 eV."]}, "run_times": {"this_property": ["Our DFT code, r²SCAN single point with density of states (8 atoms, 432 k-points, 2,645-point k-mesh for the density of states): 14 s on 16 vCPUs (AMD EPYC)."]}}